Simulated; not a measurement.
{"formula": "GdRh2Si2", "space_group": "I4/mmm", "property": "sound speeds, the Debye temperature, and rough estimates of the thermal conductivity", "method": {"name": "Christoffel's equation for sound, starting from the crystal as relaxed in revPBE+D3", "program": "dft", "run_in": "revPBE+D3", "by_quantity": ["Debye temperature, longitudinal speed of sound, transverse speed of sound: revPBE+D3, from the elastic constants"], "in_general": "The elastic constants, from strained cells in the ground state's own method, give the speeds and the Debye temperature. Cahill's model gives the conductivity of a glass, and Slack's formula a rough one for the crystal, with no scattering calculated and the anharmonicity guessed from Poisson's ratio. In our test on 51 measured crystals, with r²SCAN's elastic constants, Slack's was typically off by a factor of 2.6, either way. The ground state's own program gives the stresses. Our own scripts fit the elastic constants to them, and apply the published formulas."}, "structure": {"cell": {"a": 4.002, "c": 9.884}, "sites": [["Gd", "2a", 0, 0, 0], ["Rh", "4d", 0, 0.5, 0.25], ["Si", "4e", 0, 0, 0.3793]], "relaxed_in": "revPBE+D3", "starting_structure": "a calculated one from the Materials Project"}, "values": {"longitudinal_sound_speed_of_a_polycrystal_in_km/s": 5.93, "shear_sound_speed_of_a_polycrystal_in_km/s": 3.44, "Debye_mean_of_the_sound_speeds_in_km/s": 3.8, "highest_sound_speed_in_any_direction_in_km/s": 6.32, "lowest_sound_speed_in_any_direction_in_km/s": 2.91, "acoustic_impedance_of_a_polycrystal_in_MRayl": 52.2, "Debye_temperature_from_the_elastic_constants_in_K": 451, "least_lattice_thermal_conductivity_at_300_K_by_Cahill's_model_in_W/(m_K)": 0.99, "lattice_thermal_conductivity_at_300_K_by_Slack's_formula_in_W/(m_K)": null}, "notes_on_the_results": {"notes": ["Sound, from the elastic constants by the DFT code's revPBE+D3: in a polycrystal 5.93 km/s lengthwise and 3.44 in shear, from a bulk modulus of 171 GPa, a shear modulus of 104 GPa and a density of 8.79 g/cm³. Its acoustic impedance is 52.2 MRayl.", "The three waves' speeds in km/s are 5.65, 4.06 and 3.49 along a; 5.81, 3.49 and 3.49 along c. Over all directions they range from 2.91 to 6.32.", "Debye temperature: 451 K, from a mean speed of 3.80 km/s, which is over the single crystal's directions and weights the slowest waves most.", "Cahill's model gives 0.99 W/(m K) at 300 K for the conductivity that its lattice would have as a glass, which is roughly the least that it could have.", "In revPBE+D3 it is a metal, whose electrons carry and scatter heat, so Slack's estimate is left out."]}, "run_times": {"this_calculation": ["revPBE+D3 relaxation in a fixed cell for the elastic constants, 5 runs (10 atoms, 2,023 k-points, spin-polarised): from 83 s (3 steps) to 7.7 min (4 steps) on 16 vCPUs, summing to 21 min."]}}